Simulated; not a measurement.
{"material": "amorphous SiO₂/largely crystalline HfO₂ with an oxide layer of 50% Ge and 50% Sr, at 3.6×10¹⁴ cations/cm²", "family": "thinner and thicker dipole layers between amorphous silica and largely crystalline hafnia", "design": {"dopant": "Sr", "codopant": "Ge", "share": 50, "cations": 4}, "added_cations_1e14_per_cm2": {"Ge": 1.81, "Sr": 1.81}, "method": "Learned potentials made this structure. NEP89 quenched the two films, and PET-MAD relaxed them, and then, with every mass set to 25 u, melted the middle of the stack at 5000 K, held it at 3200 K for 4.5 ps, cooled it to 1400 K in 9 ps and then to 100 K, and relaxed it. r²SCAN at 500 eV (PAW, Γ point, dipole correction) then relaxed it for up to 12 steps, towards 0.12 eV/Å. Atoms tagged 0 stayed where the potentials put them, and those tagged 2 moved as one body. The undoped stacks' and crystalline oxides' values were calculated beforehand in the DFT code, with the same PAW files. A threshold shift is the vacuum step of a blank, which is the same stack with a layer of HfO₂, less this stack's. The blank's layer has as many cations as this one. What HSE06 adds to the blank is taken from a blank with eight. No cell was tested for whether bonds still join the silica to the hafnia.", "check_against_measurements": "At this dose the method failed its check. With La, Al and Y, mean shifts from the blank were 0.165 V off, where predicting no shift gives 0.166, though the three came out in the measured order. From the stack with no layer, which wasn't the check's zero, they were 0.05 V off. The measured values were interpolated or scaled from other doses, and the other elements and quantities are unchecked at this one. No measured shift was compared for Ge. Measured with Sr alone, in other stacks: the most negative of five caps of unknown dose (Kirsch et al., Applied Physics Letters, 2008), whose shifts were 0.25 to 0.6 V in size (Sivasubramani et al., VLSI Symposium 2007).", "limits": "There is no silicon channel, gate metal or fixed charge, and the layer was put at the interface by hand. The potentials have no explicit long-range electrostatics. PET-MAD's energies favour large dipoles more than r²SCAN's do, so it probably exaggerates differences between layers. The slab's free faces can set its gap. The melt's height is fixed by an assumed volume for each oxide, which the added thickness mostly repeats.", "note": "This is one small glass. Its step scatters from glass to glass by 0.6 to 1.2 V, depending on the layer, so only the mean of many is a prediction. A state's shares are as the DFT code divides it among the atoms, and another division would give other shares.", "zero_of_the_shifts": "The blank only adds HfO₂ to HfO₂, which should shift nothing, yet its vacuum step lies 0.21 ± 0.05 V from that of the stack with no layer, for an unknown cause. So the zero of these shifts is unsure by about that much, and those from the blank were mostly more negative than the measured ones.", "threshold_shift_of_all_cells_V": {"mean": -0.44, "standard_error": 0.072, "cells": 128, "mean_from_the_stack_with_no_layer": -0.226}, "r2SCAN": {"vacuum_step_hafnia_less_silica_eV": 0.112, "slab_gap_eV": 3.491, "highest_filled_state_shares": {"O": 0.95, "Si": 0.01, "Hf": 0.04, "Ge": 0.0, "Sr": 0.0}, "lowest_empty_state_shares": {"O": 0.66, "Si": 0.1, "Hf": 0.0, "Ge": 0.23, "Sr": 0.01}, "threshold_shift_V": -1.727, "largest_force_left_eV_per_angstrom": 0.065, "dopants": {"Ge": {"effective_coordination_number": 3.97, "oxygen_bond_angstrom": 1.774, "share_of_its_oxygens_on_Si": 0.67, "share_of_its_oxygens_on_Hf": 0.0}, "Sr": {"effective_coordination_number": 4.44, "oxygen_bond_angstrom": 2.484, "share_of_its_oxygens_on_Si": 0.78, "share_of_its_oxygens_on_Hf": 0.22}}, "Si_O_Si_bridges": 41, "oxygens_on_one_Si": 14, "O_O_bonds": 0}, "structure_from_the_learned_potentials": {"cell_angstrom": [10.5, 10.5, 28.0], "elements": "O O Si O O O O Si O O O Si O O O Si O Si Si O O O O O O O Si O Si Si O O O Si O O Si O Si O Si O O O O Si O O Si O Si O O O O Si O O Si O O Si Si O O Si Si O Si Si O O O O Hf O O O O O O O O O Hf Hf O Hf Hf O O Hf O Hf O O O Hf O Hf Hf O O O O O O Hf Hf O O O Hf Hf O O Hf O Hf O O Hf O O O Hf O O O O Hf Hf O Hf O O O Hf O O O O Hf Hf O Ge O O O O Sr Sr O Ge", "tags": "1000100110000110010010110010011010101111100110011111001110000100111100112212111222122212111221121121212122212211121212112222122111122211211121211111111111", "positions_angstrom": [[6.497, 9.101, 9.958], [10.329, 9.98, 5.529], [3.38, 1.358, 6.232], [6.757, 5.049, 8.426], [0.816, 9.104, 9.897], [6.169, 8.656, 5.729], [4.841, 9.188, 7.911], [3.959, 8.69, 12.096], [1.092, 4.954, 17.121], [3.032, 5.545, 5.304], [8.821, 7.913, 5.605], [7.364, 7.682, 6.273], [7.902, 3.769, 6.457], [8.091, 6.932, 10.086], [3.541, 8.709, 15.556], [0.332, 0.782, 6.348], [10.494, 8.426, 7.638], [4.071, 2.066, 9.261], [10.331, 9.633, 8.727], [9.469, 2.91, 8.453], [1.446, 5.072, 12.483], [4.723, 3.605, 9.054], [6.445, 4.992, 10.916], [5.174, 0.899, 9.589], [10.488, 4.592, 6.749], [1.016, 7.548, 5.339], [10.137, 3.628, 9.71], [3.54, 8.05, 5.967], [9.413, 3.357, 6.893], [6.264, 7.293, 13.815], [8.922, 4.572, 10.292], [0.295, 0.471, 7.951], [0.234, 2.442, 10.594], [10.304, 8.426, 6.007], [5.103, 7.64, 12.622], [1.853, 0.997, 5.912], [1.186, 9.185, 11.468], [7.587, 6.657, 13.218], [2.944, 9.806, 14.548], [9.721, 8.339, 15.066], [1.571, 1.822, 11.319], [9.912, 2.078, 6.025], [6.963, 6.157, 5.969], [4.227, 3.923, 12.131], [0.824, 4.646, 9.235], [3.625, 4.202, 6.07], [1.872, 6.428, 7.47], [2.392, 8.146, 11.867], [7.754, 8.366, 9.338], [4.117, 9.255, 10.575], [7.558, 5.382, 9.825], [1.534, 0.252, 11.627], [3.558, 1.579, 7.839], [3.666, 2.724, 5.381], [3.34, 6.026, 13.979], [5.121, 9.762, 9.438], [2.866, 2.13, 10.36], [4.324, 0.111, 5.765], [2.386, 6.914, 5.986], [5.187, 4.408, 6.438], [7.48, 7.823, 7.872], [10.447, 9.281, 13.993], [4.714, 9.126, 6.31], [2.556, 3.998, 7.294], [10.347, 8.766, 12.359], [0.866, 3.86, 13.486], [4.314, 5.398, 15.137], [3.652, 5.924, 10.738], [6.7, 4.818, 6.815], [1.29, 4.928, 7.706], [1.445, 3.516, 14.963], [8.855, 9.549, 9.357], [6.416, 5.873, 22.631], [1.166, 8.627, 20.871], [0.652, 1.439, 15.309], [1.158, 5.899, 20.68], [2.588, 0.77, 15.099], [1.538, 9.114, 14.121], [4.253, 3.802, 15.261], [4.67, 8.629, 20.859], [4.669, 0.654, 20.674], [6.417, 0.623, 22.627], [6.375, 5.168, 18.954], [2.914, 5.874, 22.625], [9.919, 9.747, 21.168], [8.164, 1.91, 22.264], [2.93, 4.736, 18.958], [8.165, 7.159, 22.261], [0.938, 0.753, 18.536], [3.886, 2.502, 17.862], [1.334, 8.018, 17.287], [4.666, 1.912, 22.258], [4.665, 3.377, 20.869], [4.952, 1.053, 18.566], [4.874, 10.26, 17.086], [9.916, 8.312, 22.696], [3.013, 7.321, 18.999], [8.113, 0.761, 18.58], [6.414, 8.314, 22.683], [4.548, 5.99, 18.591], [4.666, 7.164, 22.253], [9.927, 9.907, 19.015], [6.414, 3.064, 22.692], [6.656, 2.024, 18.321], [1.162, 3.374, 20.868], [9.913, 5.87, 22.631], [8.172, 8.624, 20.871], [9.81, 8.668, 17.121], [9.911, 4.494, 21.161], [9.913, 3.062, 22.689], [5.145, 7.722, 17.708], [9.865, 4.735, 19.109], [8.235, 5.972, 18.48], [2.913, 4.495, 21.161], [10.076, 0.34, 14.044], [2.919, 8.313, 22.682], [3.299, 8.741, 17.514], [9.919, 0.621, 22.64], [10.062, 3.596, 17.381], [9.909, 7.212, 18.624], [2.914, 3.063, 22.688], [2.919, 9.746, 21.157], [8.172, 0.648, 20.683], [4.667, 5.899, 20.676], [0.445, 10.458, 16.743], [1.164, 1.91, 22.26], [2.92, 0.622, 22.625], [3.88, 9.872, 13.193], [6.522, 9.971, 19.08], [3.737, 5.724, 16.645], [2.82, 3.712, 16.785], [6.416, 4.495, 21.163], [8.162, 3.37, 20.868], [1.163, 7.161, 22.26], [9.766, 2.009, 18.682], [9.476, 2.513, 15.806], [8.163, 5.898, 20.679], [1.238, 6.34, 18.572], [1.33, 2.31, 17.241], [2.812, 10.26, 18.864], [1.162, 0.652, 20.679], [8.495, 4.804, 16.899], [6.423, 9.746, 21.158], [6.476, 8.968, 16.751], [8.171, 10.126, 16.919], [4.792, 4.556, 10.564], [6.408, 8.541, 14.826], [7.88, 7.588, 17.3], [5.774, 5.997, 14.798], [9.812, 4.211, 13.428], [9.63, 6.38, 12.292], [7.788, 4.15, 14.735], [1.475, 2.504, 12.765], [3.169, 5.364, 12.384]]}, "structure_after_r2SCAN": {"cell_angstrom": [10.5, 10.5, 28.0], "elements": "O O Si O O O O Si O O O Si O O O Si O Si Si O O O O O O O Si O Si Si O O O Si O O Si O Si O Si O O O O Si O O Si O Si O O O O Si O O Si O O Si Si O O Si Si O Si Si O O O O Hf O O O O O O O O O Hf Hf O Hf Hf O O Hf O Hf O O O Hf O Hf Hf O O O O O O Hf Hf O O O Hf Hf O O Hf O Hf O O Hf O O O Hf O O O O Hf Hf O Hf O O O Hf O O O O Hf Hf O Ge O O O O Sr Sr O Ge", "tags": "1000100110000110010010110010011010101111100110011111001110000100111100112212111222122212111221121121212122212211121212112222122111122211211121211111111111", "positions_angstrom": [[6.469, 9.134, 9.948], [10.329, 9.98, 5.529], [3.38, 1.358, 6.232], [6.757, 5.049, 8.426], [0.791, 9.157, 9.929], [6.169, 8.656, 5.729], [4.841, 9.188, 7.911], [3.908, 8.92, 12.085], [1.003, 5.46, 17.02], [3.032, 5.545, 5.304], [8.821, 7.913, 5.605], [7.364, 7.682, 6.273], [7.902, 3.769, 6.457], [8.041, 6.961, 10.09], [3.499, 9.131, 15.499], [0.332, 0.782, 6.348], [10.494, 8.426, 7.638], [4.07, 2.089, 9.258], [10.331, 9.633, 8.727], [9.469, 2.91, 8.453], [1.414, 5.325, 12.35], [4.723, 3.605, 9.054], [6.42, 4.998, 10.92], [5.203, 0.946, 9.551], [10.488, 4.592, 6.749], [1.016, 7.548, 5.339], [10.11, 3.667, 9.706], [3.54, 8.05, 5.967], [9.413, 3.357, 6.893], [6.259, 7.633, 13.786], [8.905, 4.622, 10.26], [0.295, 0.471, 7.951], [0.2, 2.489, 10.588], [10.304, 8.426, 6.007], [5.104, 7.944, 12.59], [1.853, 0.997, 5.912], [1.148, 9.338, 11.506], [7.575, 6.99, 13.174], [2.865, 10.173, 14.462], [9.647, 8.752, 15.085], [1.564, 1.96, 11.317], [9.912, 2.078, 6.025], [6.963, 6.157, 5.969], [4.12, 4.074, 12.109], [0.815, 4.664, 9.226], [3.625, 4.202, 6.07], [1.872, 6.428, 7.47], [2.363, 8.303, 11.888], [7.724, 8.39, 9.336], [4.05, 9.382, 10.526], [7.528, 5.402, 9.834], [1.506, 0.399, 11.613], [3.558, 1.579, 7.839], [3.666, 2.724, 5.381], [3.318, 6.331, 13.854], [5.109, 9.812, 9.421], [2.857, 2.202, 10.334], [4.324, 0.111, 5.765], [2.386, 6.914, 5.986], [5.187, 4.408, 6.438], [7.48, 7.823, 7.872], [10.386, 9.619, 13.97], [4.714, 9.126, 6.31], [2.556, 3.998, 7.294], [10.273, 9.004, 12.367], [0.824, 4.13, 13.359], [4.269, 5.782, 15.077], [3.703, 6.059, 10.642], [6.7, 4.818, 6.815], [1.29, 4.928, 7.706], [1.373, 3.903, 14.857], [8.838, 9.557, 9.32], [6.322, 6.463, 22.569], [1.072, 9.217, 20.808], [0.559, 1.854, 15.258], [1.064, 6.489, 20.617], [2.474, 1.139, 14.968], [1.481, 9.421, 14.048], [4.16, 4.195, 15.256], [4.576, 9.219, 20.796], [4.574, 1.244, 20.612], [6.322, 1.213, 22.564], [6.287, 5.703, 18.897], [2.82, 6.464, 22.563], [9.825, 10.337, 21.106], [8.07, 2.5, 22.201], [2.823, 5.286, 18.873], [8.071, 7.749, 22.198], [0.852, 1.289, 18.492], [3.736, 3.001, 17.894], [1.239, 8.517, 17.224], [4.572, 2.502, 22.195], [4.571, 3.968, 20.806], [4.865, 1.562, 18.492], [4.776, 10.774, 17.001], [9.822, 8.902, 22.633], [2.918, 7.846, 18.923], [8.017, 1.299, 18.506], [6.32, 8.904, 22.62], [4.466, 6.533, 18.53], [4.572, 7.754, 22.19], [9.829, 10.455, 18.955], [6.32, 3.654, 22.63], [6.556, 2.538, 18.17], [1.068, 3.965, 20.805], [9.819, 6.46, 22.569], [8.078, 9.214, 20.808], [9.704, 9.176, 17.116], [9.817, 5.084, 21.098], [9.818, 3.652, 22.626], [5.051, 8.254, 17.657], [9.797, 5.273, 19.029], [8.145, 6.484, 18.417], [2.818, 5.085, 21.098], [10.056, 0.69, 13.971], [2.825, 8.904, 22.62], [3.192, 9.26, 17.456], [9.825, 1.212, 22.578], [9.977, 4.112, 17.318], [9.817, 7.731, 18.578], [2.819, 3.653, 22.626], [2.825, 10.336, 21.095], [8.077, 1.238, 20.62], [4.573, 6.489, 20.613], [0.383, 10.942, 16.71], [1.07, 2.5, 22.198], [2.826, 1.212, 22.562], [3.792, 10.173, 13.092], [6.427, 10.527, 19.011], [3.71, 6.2, 16.562], [2.726, 4.21, 16.773], [6.322, 5.085, 21.1], [8.068, 3.961, 20.806], [1.069, 7.751, 22.197], [9.674, 2.542, 18.621], [9.395, 2.959, 15.765], [8.069, 6.488, 20.617], [1.145, 6.85, 18.496], [1.236, 2.808, 17.167], [2.722, 10.789, 18.807], [1.067, 1.242, 20.617], [8.424, 5.321, 16.818], [6.328, 10.337, 21.095], [6.38, 9.472, 16.674], [8.075, 10.64, 16.852], [4.753, 4.611, 10.542], [6.373, 8.904, 14.77], [7.768, 8.118, 17.292], [5.743, 6.338, 14.736], [9.758, 4.418, 13.256], [9.6, 6.618, 12.238], [7.729, 4.472, 14.702], [1.482, 2.758, 12.701], [3.143, 5.585, 12.302]]}, "run_times": ["melt and quench of 2 cells with the learned potential PET-MAD, 64 runs (154 atoms): 1,842 to 5,367 s each on 4 vCPUs (AMD EPYC, Intel Xeon).", "r²SCAN relaxation, 128 runs (154 atoms): 109 to 813 s each on 16 vCPUs (AMD EPYC, Intel Xeon).", "HSE06 single point, 4 runs (154 atoms): 447 to 645 s each on 16 vCPUs (AMD EPYC)."]}